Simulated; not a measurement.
{"property": "core-level binding energies and their shifts (XPS)", "surface": "hydroxylated monoclinic HfO₂(-111), with 2.3 terminal OH and 2.3 bridging OH per nm²", "species": "Hf(OtBu)4 (tetrakis(tert-butoxo)hafnium), adsorbed whole. 2 of its O are each bonded to 1 Hf of the surface; its Hf is bonded to 2 O of the surface.", "structure_from": "r²SCAN+rVV10 in our DFT code relaxed it, after a search with a learned potential. It's the lowest structure found in which the adsorbate stays whole, and its reactions, which may lead lower, weren't searched for. In that functional it lies at -3.16 eV from the clean slab and the free adsorbate.", "series": ["Core levels after adsorption of compounds of Hf on hydroxylated monoclinic HfO₂(-111), with 2.3 terminal OH and 2.3 bridging OH per nm², changing the ligands", "Core levels after adsorption of Hf(OtBu)4 on hydroxylated crystalline oxides, changing the oxide", "Core levels after adsorption of Hf(OtBu)4 on the metals, nitrides and oxides that meet in selective deposition, changing the surface"], "slab": "The slab was cut from the bulk crystal, with 3 trilayers, of which the lowest is held. Water was split on it, at places that were sought with the learned potential PET-MAD and ranked in r²SCAN+rVV10. Its back has the same ending, which is held too. Its pattern was then repeated in a wider cell. Here its cell has 52 H, 108 O, 49 Hf and 16 C in all, on 1.75 nm², which makes 0.57 of the added species per nm². A terminal OH can lean over to bridge two Hf at almost no change of energy, so an adsorbate can move it. On the like face of ZrO₂ every OH is bridging.", "definition": "A binding energy is the energy that takes one electron out of that atom's core shell, with the other electrons relaxed and the nuclei held, as in the main line of an X-ray photoelectron spectrum (XPS). It counts from the clean face's vacuum level, with the substrate's own lines held where they are on the clean face, as spectra are aligned in practice. A measured spectrum counts from the sample's Fermi level, and so lies several eV lower, so it's the distances between the lines here, the substrate's included, that compare with one. A shift is this line less the other, so that a positive one is a higher binding energy. Its initial-state part is the change in the depth of the shell's Kohn–Sham level without a hole, and its final-state part is the rest, which is negative where the hole is better screened. Satellites, multiplets and vibrations are left out.", "method": "Plane-wave PAW DFT in VASP 6.6.1, in r²SCAN, HSE06 and PBEsol, all on that one structure, with a cutoff of 450 eV, real-space projectors, Gaussian smearing of 0.05 eV, the Γ point, and the Coulomb kernel cut off across the vacuum. The PAW files are H, O, Hf_sv_GW and C. Each energy is the difference of two self-consistent total energies, with and without the hole (ΔSCF). The hole is spherical and has no spin, and the rest of the core is frozen. The runs have no spin. The electron leaves the slab. Our own classical correction turns the thin slab, with a hole in every cell, into a thick solid with one hole. It treats the hole as a charge in a layered dielectric (after Komsa and Pasquarello, Phys. Rev. Lett. 110, 095505, 2013), whose permittivity is the slab's own answer to a field in r²SCAN. With a hole the bands' fillings are held, with few or no empty bands, so VASP's warnings of too few bands and of their order are expected. The energy is minimised until a step gains under 3 meV, or for at most 16 steps (twice, if those still gain over 30), in PBEsol from the ground state's orbitals, and then in each other functional from the last one's. That aims at the state which grows out of the ground state, though where the hole pulls an empty level down, electrons can drift into it. Charges are Bader's, from critic2, and count the hole's own. They're only a rough guide to a shift, since a hole makes its atom's basin swell, and the border between two atoms of one element moves easily. So a species' gain of Bader electrons overstates what the hole draws from the slab, most of all where its atom is bonded to the surface. A bond here is a distance within about 0.4 Å of the sum of two covalent radii.", "scale": "The calculation gives only differences, so each functional is made to match one measured line of each element, which no shift depends on: Hf 4f7/2 at 14.2 eV from the Fermi level in hafnium (as given by the X-Ray Data Booklet), with HSE06 made to match r²SCAN on HfCl4 gas instead; O 1s at 539.9 eV in H2O gas (as given by Ozaki et al., 2016); C 1s at 290.84 eV in CH4 gas (as given by Wang and Chong, 2025). ", "known_errors": "Our lab check was on OH, water and small molecules on oxides, half of them on TiO₂. r²SCAN missed 14 measured shifts between two lines of one element in one sample by 0.30 eV on average, or 11% of their mean size (HSE06 by 0.31 eV and PBEsol by 0.29 eV), and by 1.1 at most, and had the right sign in 14 of the 14 of 0.2 eV or more. It missed 4 distances between lines of unlike elements by 0.34 eV on average, or 0.16% (HSE06 by 0.26 eV and PBEsol by 0.53 eV), and by 0.5 at most. That met our own marks. It had no case like this one, with such a species on this sort of substrate, so these values' errors may be larger. A transition metal's own line in a compound is less sure: r²SCAN missed 6 measured shifts of Ti, Cr, Fe and Co between gases by 0.45 eV on average, or 18% (HSE06 by 0.30 eV). The scale of Hf is set in a metallic crystal, and carries over to other materials less well. On such scales r²SCAN's binding energies of gases were off from measurements by -0.1 to +0.1 eV for Sn, -1.2 to -0.3 eV for Ti, -1.1 to -0.3 eV for Cr, +0.3 to +0.4 eV for Fe and +0.2 to +0.9 eV for Co (at most 0.3%), and no other element was tested. A distance between such a line and another element's has that error too, and shifts between like compounds should be surer. On the molecules by which we chose the PAW files, r²SCAN's shifts differed on average from those of all-electron PySCF, whose whole core relaxes, by 0.04 eV for Hf (2%; 3 molecules; 0.25 eV in the final-state part alone), 0.03 eV for O (2%; 8 molecules; 0.05 eV in the final-state part alone) and 0.05 eV for C (1%; 10 molecules; 0.03 eV in the final-state part alone). In tests on a few insulators and semiconductors, a line moved by 0.03 eV on average and 0.16 at most with the holes twice as far apart, at the same coverage (21 holes, in PBEsol); by 0.03 eV on average and 0.10 at most with a thicker slab (9 holes, in PBEsol); by 0.01 eV on average and 0.08 at most with a finer k-mesh (15 holes, in PBEsol); by 0.03 eV on average and 0.13 at most with a cutoff of 600 eV and exact projectors (9 holes, in r²SCAN). Between our thin slabs of one compound, the distance of the substrate's own lines from each other varies by up to about 0.4 eV (0.7 in SrTiO₃). No shift of a surface species from a free molecule was checked against measurements, and such a one also has the error of the face's vacuum level. The lines are for this coverage, and include the field of the species in the other cells. In three PBEsol tests outside metals, a quarter of the coverage moved a line by 0.14 to 0.37 eV, or 14 to 27% of the species' change to the vacuum level. A line also depends on its structure: bonds 0.02 Å shorter moved one molecule's Hf 4f by 0.22 eV.", "substrate": {"about": "Its own lines are of a hole on one atom near the clean slab's middle, which is only 5 Å under its outermost atoms, moved by their initial-state shifts to the mean of that element's atoms there.", "binding_energy_eV": {"Hf 4f7/2": {"r²SCAN": 21.33, "HSE06": 21.31, "PBEsol": 20.97}, "O 1s": {"r²SCAN": 535.2, "HSE06": 535.2, "PBEsol": 535.35}}, "standard_deviation_of_those_atoms'_levels_in_r²SCAN_eV": {"Hf": 0.05, "O": 0.21}, "electronic_permittivity_in_the_slab's_middle_in_r²SCAN": 4.5, "change_of_the_vacuum_level_from_the_clean_face's_in_r²SCAN_eV": -0.67}, "lines": [{"line": "Hf 4f7/2", "atom": "Hf1", "which_is": "Hf in Hf(OtBu)4, bonded to 4 O, and to 2 O of the surface", "atoms_like_it_with_itself": 1, "bond_lengths_ang": {"O": [1.93, 1.97, 2.14, 2.16], "surface O": [2.21, 2.3]}, "height_over_the_clean_face's_outermost_heavy_atom_ang": 1.1, "binding_energy_eV": {"r²SCAN": 21.37, "HSE06": 21.38, "PBEsol": 21.0}, "shifts": [{"from": "the substrate's own line", "eV": {"r²SCAN": 0.04, "HSE06": 0.08, "PBEsol": 0.02}, "initial-state_part_in_r²SCAN_eV": -0.19, "final-state_part_in_r²SCAN_eV": 0.23}, {"from": "free Hf(OtBu)4's Hf bonded to 4 O", "eV": {"r²SCAN": 0.29, "HSE06": 0.29, "PBEsol": 0.23}, "initial-state_part_in_r²SCAN_eV": 1.31, "final-state_part_in_r²SCAN_eV": -1.02}], "in_r²SCAN": {"bader_charge_without_and_with_the_hole_e": [2.64, 2.77], "species'_gain_of_bader_electrons_with_the_hole": 0.26, "correction_for_the_hole's_images_already_included_eV": 2.26}}, {"line": "O 1s", "atom": "O2", "which_is": "O in Hf(OtBu)4, bonded to C and Hf, and to Hf of the surface", "atoms_like_it_with_itself": 2, "bond_lengths_ang": {"C": [1.47], "Hf": [2.14], "surface Hf": [2.27]}, "height_over_the_clean_face's_outermost_heavy_atom_ang": 0.6, "binding_energy_eV": {"r²SCAN": 536.02, "HSE06": 536.02, "PBEsol": 536.13}, "shifts": [{"from": "the substrate's own line", "eV": {"r²SCAN": 0.82, "HSE06": 0.82, "PBEsol": 0.78}, "initial-state_part_in_r²SCAN_eV": 0.35, "final-state_part_in_r²SCAN_eV": 0.47}, {"from": "free Hf(OtBu)4's O bonded to C and Hf", "eV": {"r²SCAN": -0.19, "HSE06": -0.18, "PBEsol": -0.22}, "initial-state_part_in_r²SCAN_eV": 0.94, "final-state_part_in_r²SCAN_eV": -1.13}], "in_r²SCAN": {"bader_charge_without_and_with_the_hole_e": [-1.23, -0.74], "species'_gain_of_bader_electrons_with_the_hole": 0.19, "range_of_the_like_atoms'_initial-state_shifts_from_this_one_eV": [0.0, 0.06], "correction_for_the_hole's_images_already_included_eV": 2.19}}, {"line": "C 1s", "atom": "C3", "which_is": "C in Hf(OtBu)4, bonded to O and 3 C", "atoms_like_it_with_itself": 4, "bond_lengths_ang": {"O": [1.48], "C": [1.52, 1.53, 1.54]}, "height_over_the_clean_face's_outermost_heavy_atom_ang": 1.6, "binding_energy_eV": {"r²SCAN": 291.42, "HSE06": 291.51, "PBEsol": 291.47}, "shifts": [{"from": "free Hf(OtBu)4's C bonded to O and 3 C", "eV": {"r²SCAN": -0.34, "HSE06": -0.34, "PBEsol": -0.38}, "initial-state_part_in_r²SCAN_eV": 0.76, "final-state_part_in_r²SCAN_eV": -1.1}], "in_r²SCAN": {"bader_charge_without_and_with_the_hole_e": [0.49, -0.55], "species'_gain_of_bader_electrons_with_the_hole": 0.15, "range_of_the_like_atoms'_initial-state_shifts_from_this_one_eV": [-0.34, 0.03], "correction_for_the_hole's_images_already_included_eV": 2.25}}, {"line": "O 1s", "atom": "O4", "which_is": "O in Hf(OtBu)4, bonded to C and Hf", "atoms_like_it_with_itself": 2, "bond_lengths_ang": {"C": [1.42], "Hf": [1.93]}, "height_over_the_clean_face's_outermost_heavy_atom_ang": 1.9, "binding_energy_eV": {"r²SCAN": 535.48, "HSE06": 535.41, "PBEsol": 535.61}, "shifts": [{"from": "the substrate's own line", "eV": {"r²SCAN": 0.28, "HSE06": 0.22, "PBEsol": 0.26}, "initial-state_part_in_r²SCAN_eV": -0.34, "final-state_part_in_r²SCAN_eV": 0.62}, {"from": "free Hf(OtBu)4's O bonded to C and Hf", "eV": {"r²SCAN": -0.75, "HSE06": -0.79, "PBEsol": -0.74}, "initial-state_part_in_r²SCAN_eV": 0.24, "final-state_part_in_r²SCAN_eV": -0.99}], "in_r²SCAN": {"bader_charge_without_and_with_the_hole_e": [-1.21, -0.71], "species'_gain_of_bader_electrons_with_the_hole": 0.16, "range_of_the_like_atoms'_initial-state_shifts_from_this_one_eV": [0.0, 0.34], "correction_for_the_hole's_images_already_included_eV": 2.29}}, {"line": "C 1s", "atom": "C5", "which_is": "C in Hf(OtBu)4, bonded to 3 H and C", "atoms_like_it_with_itself": 12, "bond_lengths_ang": {"H": [1.09, 1.09, 1.09], "C": [1.52]}, "height_over_the_clean_face's_outermost_heavy_atom_ang": 1.7, "binding_energy_eV": {"r²SCAN": 289.44, "HSE06": 289.46, "PBEsol": 289.43}, "shifts": [{"from": "free Hf(OtBu)4's C bonded to 3 H and C", "eV": {"r²SCAN": -0.59, "HSE06": -0.59, "PBEsol": -0.63}, "initial-state_part_in_r²SCAN_eV": 0.5, "final-state_part_in_r²SCAN_eV": -1.09}], "in_r²SCAN": {"bader_charge_without_and_with_the_hole_e": [-0.01, -1.12], "species'_gain_of_bader_electrons_with_the_hole": 0.12, "range_of_the_like_atoms'_initial-state_shifts_from_this_one_eV": [-0.23, 0.4], "correction_for_the_hole's_images_already_included_eV": 2.26}}, {"line": "Hf 4f7/2", "atom": "Hf6", "which_is": "surface Hf bonded to 6 O, and to O of the species", "atoms_like_it_with_itself": 2, "bond_lengths_ang": {"O": [2.02, 2.13, 2.16, 2.16, 2.17, 2.23], "species O": [2.17]}, "height_over_the_clean_face's_outermost_heavy_atom_ang": -1.5, "binding_energy_eV": {"r²SCAN": 21.32, "HSE06": 21.31, "PBEsol": 20.95}, "shifts": [{"from": "the substrate's own line", "eV": {"r²SCAN": -0.01, "HSE06": 0.01, "PBEsol": -0.02}, "initial-state_part_in_r²SCAN_eV": -0.07, "final-state_part_in_r²SCAN_eV": 0.06}], "in_r²SCAN": {"bader_charge_without_and_with_the_hole_e": [2.67, 2.82], "range_of_the_like_atoms'_initial-state_shifts_from_this_one_eV": [0.0, 0.25], "correction_for_the_hole's_images_already_included_eV": 2.02}}, {"line": "O 1s", "atom": "O7", "which_is": "surface O bonded to 3 Hf, and to Hf of the species", "atoms_like_it_with_itself": 1, "bond_lengths_ang": {"Hf": [2.22, 2.23, 2.3], "species Hf": [2.21]}, "height_over_the_clean_face's_outermost_heavy_atom_ang": -1.1, "binding_energy_eV": {"r²SCAN": 535.11, "HSE06": 535.13, "PBEsol": 535.25}, "shifts": [{"from": "the substrate's own line", "eV": {"r²SCAN": -0.09, "HSE06": -0.06, "PBEsol": -0.09}, "initial-state_part_in_r²SCAN_eV": -0.11, "final-state_part_in_r²SCAN_eV": 0.02}], "in_r²SCAN": {"bader_charge_without_and_with_the_hole_e": [-1.36, -0.82], "correction_for_the_hole's_images_already_included_eV": 2.07}}, {"line": "O 1s", "atom": "O8", "which_is": "surface O bonded to H and Hf, and to Hf of the species", "atoms_like_it_with_itself": 1, "bond_lengths_ang": {"H": [0.96], "Hf": [2.1], "species Hf": [2.3]}, "height_over_the_clean_face's_outermost_heavy_atom_ang": 0.2, "binding_energy_eV": {"r²SCAN": 536.8, "HSE06": 536.79, "PBEsol": 536.78}, "shifts": [{"from": "the substrate's own line", "eV": {"r²SCAN": 1.6, "HSE06": 1.59, "PBEsol": 1.43}, "initial-state_part_in_r²SCAN_eV": 0.6, "final-state_part_in_r²SCAN_eV": 1.0}], "in_r²SCAN": {"bader_charge_without_and_with_the_hole_e": [-1.31, -0.83], "correction_for_the_hole's_images_already_included_eV": 2.14}}], "agreement_of_the_functionals": {"shifts_whose_sign_they_agree_on": 8, "shifts_whose_sign_they_disagree_on": 0, "other_shifts_within_0.1_eV_of_zero_in_one_or_more": 3, "their_mean_span": "0.06 eV, or 12% of the shifts' mean size"}, "clean_face's_top_atoms'_binding_energies_in_r²SCAN_eV": ["O bonded to H and Hf, 0.0 Å deep: 535.96", "Hf bonded to 7 O, 1.9 Å deep: 21.28", "Hf bonded to 7 O, 2.2 Å deep: 21.59", "O bonded to H and 2 Hf, 0.6 Å deep: 536.22", "O bonded to 3 Hf, 1.3 Å deep: 534.75", "O bonded to 3 Hf, 1.2 Å deep: 535.15", "Hf bonded to 6 O, 1.9 Å deep: 21.52", "O bonded to 4 Hf, 2.8 Å deep: 535.51", "O bonded to 3 Hf, 2.0 Å deep: 534.75", "O bonded to 3 Hf, 1.7 Å deep: 535.11", "O bonded to 3 Hf, 3.2 Å deep: 535.19"], "structure": {"about": "In Å, with z along the outward normal. The atoms with lines are numbered, and the rest of the species and the slab's nearest atoms follow.", "cell_ang": [[14.53, 0.0, 0.0], [-5.945, 12.018, 0.0], [0.0, 0.0, 27.0]], "atoms": ["Hf1 0.00 0.00 0.00", "O2 -1.02 -1.80 -0.55", "C3 1.78 2.64 0.45", "O4 1.47 -1.00 0.76", "C5 -3.17 -1.88 0.59", "Hf6 1.76 1.32 -2.63", "O7 0.00 0.02 -2.21", "O8 -1.74 1.19 -0.92", "C -2.00 -4.01 0.03", "C -1.82 -2.55 0.43", "C -1.07 -2.58 1.76", "H -2.94 -4.16 -0.52", "H -1.12 -4.36 -0.50", "H -2.11 -4.64 0.92", "H -0.17 -3.18 1.68", "H -1.71 -3.04 2.52", "H -0.80 -1.59 2.10", "H -3.70 -2.31 1.45", "H -3.78 -2.02 -0.29", "H -3.05 -0.81 0.77", "C -0.53 0.38 4.02", "C -1.40 0.98 2.92", "C -1.42 2.50 3.08", "C -2.83 0.45 3.07", "O -0.90 0.63 1.63", "H 0.50 0.74 3.95", "H -0.92 0.65 5.00", "H -0.51 -0.71 3.95", "H -1.87 2.77 4.04", "H -0.42 2.91 3.04", "H -2.02 2.96 2.28", "H -3.47 0.85 2.28", "H -2.86 -0.63 3.03", "H -3.24 0.77 4.03", "C 2.30 -1.81 2.85", "C 2.50 -1.79 1.33", "C 3.89 -1.23 1.01", "C 2.43 -3.20 0.74", "H 3.05 -2.45 3.32", "H 2.39 -0.80 3.25", "H 1.31 -2.19 3.10", "H 3.94 -0.15 1.16", "H 4.17 -1.45 -0.02", "H 4.62 -1.70 1.67", "H 3.28 -3.79 1.09", "H 1.51 -3.72 0.99", "H 2.48 -3.12 -0.35", "C 0.66 3.65 0.58", "C 2.06 1.96 1.79", "C 3.10 3.33 0.05", "O 1.34 1.62 -0.52", "H 0.90 4.39 1.34", "H 0.50 4.16 -0.36", "H -0.26 3.15 0.86", "H 2.23 2.73 2.55", "H 2.95 1.34 1.73", "H 1.23 1.34 2.11", "H 3.59 3.69 0.95", "H 2.91 4.21 -0.57", "H 3.79 2.63 -0.43", "H -2.25 1.75 -0.32", "H -0.69 -6.05 -1.38", "O 3.63 1.99 -3.03", "H 3.65 0.04 -1.31", "Hf -1.64 1.43 -3.00", "O 2.03 -0.09 -4.20", "O 0.76 -5.16 -1.13", "O 0.17 2.13 -3.86", "O 2.88 -0.32 -1.79", "O 1.74 3.48 -2.43", "O 5.16 1.06 -1.09", "H -3.73 -0.06 -1.28", "Hf -0.78 -1.98 -2.80", "O -0.19 5.76 -1.78", "H 0.63 6.16 -1.38", "O -4.55 -0.33 -1.74", "O -2.70 -2.72 -2.39", "Hf -2.62 -4.83 -2.79", "O -1.53 -6.39 -1.78", "H 2.74 6.64 -0.60", "H 1.47 -5.58 -0.64", "O -0.71 -4.08 -2.99", "Hf 3.60 4.12 -3.06", "O 4.68 -2.63 -2.28"]}, "run_times": ["the ground state of a slab in VASP, in PBEsol and then r²SCAN and then HSE06, with its answer to a field (225 atoms): 12,084 s on 16 vCPUs (AMD EPYC).", "a core hole of a slab in VASP, in PBEsol and then r²SCAN and then HSE06, 8 runs (225 atoms): 6,202 to 11,254 s each on 16 vCPUs (AMD EPYC, Intel Xeon)."]}